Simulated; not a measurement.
{"material": "amorphous SiO₂/largely crystalline HfO₂ with an oxide layer of 50% Mg and 50% Zr", "family": "dipole layers between amorphous silica and largely crystalline hafnia", "design": {"dopant": "Zr", "codopant": "Mg", "share": 50}, "added_cations_1e14_per_cm2": {"Mg": 3.63, "Zr": 3.63}, "method": "Learned potentials made this structure. NEP89 quenched the two films, and PET-MAD relaxed them, and then, with every mass set to 25 u, melted the middle of the stack at 5000 K, held it at 3200 K for 4.5 ps, cooled it to 1400 K in 9 ps and then to 100 K, and relaxed it. r²SCAN at 500 eV (PAW, Γ point, dipole correction) then relaxed it for up to 12 steps, towards 0.12 eV/Å. Atoms tagged 0 stayed where the potentials put them, and those tagged 2 moved as one body. The undoped stacks' and crystalline oxides' values were calculated beforehand in the DFT code, with the same PAW files. A threshold shift is the vacuum step of a blank, which is the same stack with a layer of HfO₂, less this stack's.", "check_against_measurements": "This method missed its check: for six elements, differences between mean shifts were 0.32 V off, where 0.25 was allowed and predicting no change gives 0.44. That supports a large change's direction, and not its size. The other quantities are unchecked. No measured shift was compared for Zr.", "limits": "There is no silicon channel, gate metal or fixed charge, and the layer was put at the interface by hand. The potentials have no explicit long-range electrostatics. PET-MAD's energies favour large dipoles more than r²SCAN's do, so it probably exaggerates differences between layers. The slab's free faces can set its gap. The melt's height is fixed by an assumed volume for each oxide, which the added thickness mostly repeats.", "note": "This is one small glass. Its step scatters from glass to glass by 0.6 to 1.2 V, depending on the layer, so only the mean of many is a prediction. A state's shares are as the DFT code divides it among the atoms, and another division would give other shares.", "zero_of_the_shifts": "The blank only adds HfO₂ to HfO₂, which should shift nothing, yet its vacuum step lies 0.26 ± 0.05 V from that of the stack with no layer, for an unknown cause. So the zero of these shifts is unsure by about that much, and those from the blank were mostly more negative than the measured ones. This layer's mean shift is negative from the blank and positive from the stack with no layer, so the calculation doesn't show which way it moves a threshold.", "threshold_shift_of_all_cells_V": {"mean": -0.186, "standard_error": 0.068, "cells": 127, "mean_from_the_stack_with_no_layer": 0.075}, "r2SCAN": {"vacuum_step_hafnia_less_silica_eV": -2.057, "slab_gap_eV": 3.256, "highest_filled_state_shares": {"O": 0.94, "Si": 0.04, "Hf": 0.0, "Mg": 0.01, "Zr": 0.0}, "lowest_empty_state_shares": {"O": 0.45, "Si": 0.0, "Hf": 0.51, "Mg": 0.0, "Zr": 0.03}, "threshold_shift_V": 1.261, "largest_force_left_eV_per_angstrom": 0.069, "dopants": {"Mg": {"effective_coordination_number": 3.92, "oxygen_bond_angstrom": 1.995, "share_of_its_oxygens_on_Si": 0.67, "share_of_its_oxygens_on_Hf": 0.44}, "Zr": {"effective_coordination_number": 5.07, "oxygen_bond_angstrom": 2.074, "share_of_its_oxygens_on_Si": 0.39, "share_of_its_oxygens_on_Hf": 0.61}}, "Si_O_Si_bridges": 42, "oxygens_on_one_Si": 13, "O_O_bonds": 0}, "structure_from_the_learned_potentials": {"cell_angstrom": [10.5, 10.5, 29.0], "elements": "O Si O O Si O O O Si O O O Si Si O O Si O O Si Si Si O O O O O O O Si Si O O Si O Si Si O Si O O O O O O O Si O O Si O Si O Si O Si O O O Si O O O Si O O Si Si O O O O O O Hf O O Hf O Hf O Hf O O Hf O O O O O O Hf O O Hf Hf O O Hf O Hf O O O O O O Hf Hf Hf O Hf O Hf Hf O Hf O O O O Hf O O O Hf Hf O O Hf O O O Hf O O Hf O O O Hf O O O O Mg O Zr O Zr O O O O Mg Mg O Zr O O O Mg Zr O", "tags": "11101001111001111000000001101101110011010000100011111010011010010000101122212222121121212211212111112211211111222112112211221221122212111222122111111111111111111111", "positions_angstrom": [[9.347, 7.088, 12.098], [8.004, 6.521, 11.369], [5.956, 6.099, 9.4], [5.727, 4.44, 7.55], [1.885, 8.354, 11.956], [9.86, 3.636, 6.15], [4.069, 10.345, 7.889], [7.568, 7.772, 10.466], [10.242, 0.046, 11.601], [6.848, 3.653, 9.708], [3.649, 5.6, 12.59], [3.89, 1.062, 5.546], [5.192, 7.603, 6.334], [5.789, 2.186, 11.324], [0.838, 5.11, 10.393], [3.182, 5.766, 9.339], [1.655, 6.239, 9.548], [2.062, 2.992, 5.899], [9.553, 6.292, 6.308], [6.739, 4.906, 8.708], [4.602, 10.347, 6.344], [10.162, 10.208, 6.776], [0.714, 2.523, 8.086], [4.682, 3.587, 5.462], [3.867, 2.398, 7.805], [6.784, 6.412, 12.432], [1.255, 9.867, 11.926], [0.279, 1.008, 5.979], [9.031, 2.476, 9.453], [8.523, 8.701, 9.581], [3.622, 2.554, 6.185], [1.562, 7.563, 10.572], [8.879, 7.662, 17.671], [3.614, 3.988, 12.484], [6.201, 0.14, 6.511], [4.479, 6.776, 9.178], [10.235, 6.735, 13.382], [0.404, 1.207, 10.58], [4.22, 1.172, 8.831], [7.415, 2.576, 11.724], [7.399, 4.626, 5.574], [4.439, 8.884, 5.636], [8.222, 4.952, 8.021], [5.248, 6.187, 5.54], [3.029, 1.063, 9.865], [1.017, 6.368, 8.016], [5.783, 4.693, 5.958], [9.318, 7.638, 8.644], [10.184, 3.036, 15.085], [0.602, 4.334, 11.781], [1.109, 7.644, 13.317], [2.616, 1.792, 17.679], [9.801, 3.384, 11.71], [8.778, 4.847, 6.475], [3.322, 8.285, 12.669], [7.301, 9.563, 7.014], [8.658, 9.953, 6.235], [2.021, 3.444, 12.03], [2.38, 5.287, 15.149], [10.303, 7.266, 7.4], [5.532, 1.385, 9.898], [10.142, 0.188, 8.33], [4.367, 7.405, 7.705], [8.28, 3.45, 10.564], [7.586, 9.566, 8.617], [0.325, 8.695, 6.746], [10.347, 1.604, 9.098], [0.586, 2.57, 6.471], [2.245, 0.263, 17.864], [6.732, 8.081, 6.611], [9.379, 9.574, 10.653], [4.437, 7.836, 10.336], [8.756, 9.302, 21.523], [5.257, 6.579, 21.722], [1.758, 8.053, 23.108], [8.614, 5.23, 18.154], [3.499, 1.657, 23.532], [0.004, 0.216, 22.002], [5.25, 4.049, 21.526], [0.004, 5.465, 22.009], [4.399, 10.377, 14.922], [5.259, 8.052, 23.113], [8.046, 4.54, 14.26], [7.126, 5.728, 16.282], [7.005, 0.215, 22.009], [6.669, 2.662, 19.16], [7.003, 1.654, 23.537], [5.558, 10.318, 17.56], [0.007, 9.348, 23.475], [1.755, 6.578, 21.72], [10.226, 7.672, 19.83], [8.832, 9.123, 19.354], [1.753, 1.329, 21.716], [3.618, 10.43, 19.963], [8.751, 2.801, 23.113], [8.458, 3.765, 19.412], [1.237, 2.744, 17.882], [3.456, 5.122, 19.957], [7.211, 6.503, 14.467], [7.071, 0.046, 19.774], [1.751, 2.801, 23.11], [7.01, 9.348, 23.486], [1.942, 5.312, 17.916], [8.429, 5.132, 10.71], [3.506, 6.909, 23.532], [5.084, 5.327, 18.026], [6.899, 5.126, 19.884], [5.108, 3.923, 19.423], [1.862, 9.418, 19.348], [5.315, 9.277, 19.356], [0.003, 1.654, 23.533], [3.505, 5.466, 22.007], [8.756, 6.579, 21.721], [7.16, 1.13, 17.739], [1.852, 4.001, 19.42], [8.754, 1.332, 21.72], [8.695, 4.187, 16.137], [1.511, 7.858, 17.963], [3.509, 9.351, 23.484], [0.008, 6.906, 23.536], [0.036, 10.328, 19.834], [10.492, 6.498, 18.281], [5.262, 9.299, 21.527], [5.255, 1.328, 21.723], [5.38, 7.802, 17.674], [8.758, 8.052, 23.11], [7.004, 5.464, 22.01], [10.493, 4.8, 19.75], [5.175, 7.13, 14.343], [3.504, 0.215, 22.006], [6.994, 4.097, 23.487], [1.761, 9.3, 21.523], [7.099, 8.478, 15.295], [5.251, 2.803, 23.112], [3.507, 2.639, 18.873], [3.575, 8.016, 19.438], [6.914, 6.472, 18.214], [8.745, 4.051, 21.529], [7.008, 6.905, 23.538], [1.751, 4.05, 21.526], [3.421, 6.811, 17.898], [10.496, 4.097, 23.483], [3.5, 4.1, 23.484], [9.307, 7.156, 14.646], [4.667, 3.425, 11.394], [9.006, 2.567, 13.338], [7.034, 7.985, 19.569], [3.134, 6.851, 14.271], [8.677, 2.712, 17.668], [5.212, 8.885, 15.873], [3.39, 7.778, 16.08], [8.558, 10.224, 17.506], [3.81, 3.256, 13.892], [9.616, 0.716, 12.872], [4.949, 7.194, 12.022], [2.171, 1.453, 11.375], [5.461, 1.409, 12.752], [4.906, 1.738, 14.69], [3.094, 2.296, 16.216], [0.382, 5.251, 13.124], [10.381, 5.203, 16.448], [8.801, 8.776, 16.101], [1.319, 3.836, 15.94], [6.491, 1.938, 15.962]]}, "structure_after_r2SCAN": {"cell_angstrom": [10.5, 10.5, 29.0], "elements": "O Si O O Si O O O Si O O O Si Si O O Si O O Si Si Si O O O O O O O Si Si O O Si O Si Si O Si O O O O O O O Si O O Si O Si O Si O Si O O O Si O O O Si O O Si Si O O O O O O Hf O O Hf O Hf O Hf O O Hf O O O O O O Hf O O Hf Hf O O Hf O Hf O O O O O O Hf Hf Hf O Hf O Hf Hf O Hf O O O O Hf O O O Hf Hf O O Hf O O O Hf O O Hf O O O Hf O O O O Mg O Zr O Zr O O O O Mg Mg O Zr O O O Mg Zr O", "tags": "11101001111001111000000001101101110011010000100011111010011010010000101122212222121121212211212111112211211111222112112211221221122212111222122111111111111111111111", "positions_angstrom": [[9.293, 6.907, 12.06], [7.932, 6.422, 11.31], [5.948, 6.087, 9.41], [5.727, 4.44, 7.55], [1.775, 8.195, 11.996], [9.86, 3.636, 6.15], [4.069, 10.345, 7.889], [7.53, 7.72, 10.469], [10.201, -0.059, 11.566], [6.795, 3.605, 9.655], [3.473, 5.259, 12.547], [3.89, 1.062, 5.546], [5.192, 7.603, 6.334], [5.761, 1.982, 11.304], [0.849, 4.972, 10.335], [3.185, 5.751, 9.33], [1.64, 6.16, 9.534], [2.062, 2.992, 5.899], [9.553, 6.292, 6.308], [6.739, 4.906, 8.708], [4.602, 10.347, 6.344], [10.162, 10.208, 6.776], [0.714, 2.523, 8.086], [4.682, 3.587, 5.462], [3.867, 2.398, 7.805], [6.715, 6.22, 12.365], [1.226, 9.75, 11.938], [0.279, 1.008, 5.979], [9.001, 2.429, 9.406], [8.478, 8.648, 9.57], [3.622, 2.554, 6.185], [1.465, 7.439, 10.599], [8.617, 6.953, 17.599], [3.493, 3.653, 12.437], [6.201, 0.14, 6.511], [4.479, 6.776, 9.178], [10.141, 6.493, 13.335], [0.372, 1.121, 10.579], [4.22, 1.172, 8.831], [7.365, 2.424, 11.638], [7.399, 4.626, 5.574], [4.439, 8.884, 5.636], [8.222, 4.952, 8.021], [5.248, 6.187, 5.54], [3.046, 1.087, 9.883], [1.017, 6.368, 8.016], [5.783, 4.693, 5.958], [9.318, 7.638, 8.644], [10.099, 2.574, 14.972], [0.58, 4.155, 11.69], [0.94, 7.505, 13.342], [2.321, 1.022, 17.466], [9.715, 3.308, 11.654], [8.778, 4.847, 6.475], [3.195, 7.984, 12.703], [7.301, 9.563, 7.014], [8.658, 9.953, 6.235], [1.924, 3.18, 11.926], [2.402, 4.949, 15.436], [10.303, 7.266, 7.4], [5.563, 1.274, 9.838], [10.142, 0.188, 8.33], [4.367, 7.405, 7.705], [8.207, 3.367, 10.503], [7.586, 9.566, 8.617], [0.325, 8.695, 6.746], [10.347, 1.604, 9.098], [0.586, 2.57, 6.471], [1.899, -0.491, 17.698], [6.732, 8.081, 6.611], [9.377, 9.456, 10.636], [4.413, 7.792, 10.378], [8.448, 8.397, 21.377], [4.949, 5.674, 21.576], [1.45, 7.148, 22.962], [8.34, 4.515, 18.02], [3.191, 0.753, 23.386], [-0.304, -0.688, 21.856], [4.942, 3.145, 21.38], [-0.304, 4.561, 21.863], [4.352, 9.864, 14.686], [4.951, 7.148, 22.967], [7.938, 4.02, 14.129], [6.893, 5.049, 16.133], [6.697, -0.69, 21.863], [6.413, 1.857, 19.05], [6.695, 0.75, 23.391], [5.285, 9.606, 17.457], [-0.301, 8.444, 23.329], [1.447, 5.674, 21.574], [10.082, 6.991, 19.701], [8.522, 8.357, 19.223], [1.445, 0.424, 21.57], [3.292, 9.555, 19.804], [8.443, 1.897, 22.967], [8.187, 3.014, 19.251], [0.973, 2.03, 17.642], [3.176, 4.194, 19.854], [7.028, 5.985, 14.391], [6.77, -0.796, 19.654], [1.443, 1.896, 22.964], [6.702, 8.444, 23.34], [1.658, 4.559, 17.864], [8.378, 5.052, 10.633], [3.198, 6.004, 23.386], [4.76, 4.552, 17.867], [6.585, 4.307, 19.723], [4.81, 3.118, 19.255], [1.522, 8.578, 19.163], [4.983, 8.442, 19.19], [-0.305, 0.749, 23.387], [3.197, 4.561, 21.861], [8.448, 5.675, 21.575], [6.897, 0.415, 17.638], [1.564, 3.172, 19.283], [8.446, 0.427, 21.574], [8.53, 3.576, 16.015], [1.183, 7.106, 17.659], [3.201, 8.446, 23.338], [-0.3, 6.002, 23.39], [-0.276, 9.569, 19.7], [10.216, 5.758, 18.188], [4.954, 8.395, 21.381], [4.947, 0.423, 21.577], [5.091, 7.041, 17.44], [8.45, 7.148, 22.964], [6.696, 4.56, 21.864], [10.195, 4.002, 19.629], [4.968, 6.602, 14.289], [3.196, -0.69, 21.86], [6.686, 3.192, 23.341], [1.453, 8.395, 21.377], [6.939, 7.888, 15.228], [4.943, 1.898, 22.966], [3.218, 1.822, 18.679], [3.233, 7.176, 19.135], [6.556, 5.688, 18.06], [8.437, 3.147, 21.383], [6.7, 6.0, 23.392], [1.443, 3.145, 21.38], [3.081, 6.112, 17.458], [10.188, 3.192, 23.337], [3.192, 3.195, 23.338], [9.164, 6.673, 14.605], [4.653, 3.215, 11.414], [8.868, 2.369, 13.192], [6.704, 7.168, 19.418], [2.896, 6.427, 14.173], [8.423, 2.017, 17.5], [5.03, 8.353, 15.736], [3.128, 7.466, 15.89], [8.312, 9.531, 17.433], [3.572, 2.836, 13.821], [9.53, 0.56, 12.827], [4.851, 7.003, 12.033], [2.143, 1.158, 11.409], [5.433, 1.136, 12.683], [4.718, 1.256, 14.588], [2.862, 1.596, 16.04], [0.457, 5.078, 13.072], [10.175, 4.651, 16.322], [8.654, 8.124, 16.052], [1.209, 3.331, 15.885], [6.21, 1.33, 15.933]]}, "run_times": ["melt and quench of 2 cells with the learned potential PET-MAD, 64 runs (164 atoms): 2,145 to 4,724 s each on 4 vCPUs (AMD EPYC, Intel Xeon).", "r²SCAN relaxation, 127 runs (164 atoms): 98 to 1,416 s each on 16 vCPUs (AMD EPYC, Intel Xeon).", "HSE06 single point, 4 runs (164 atoms): 370 to 740 s each on 16 vCPUs (AMD EPYC, Intel Xeon)."]}